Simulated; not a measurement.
{"material": "Pd(001) on MoC(10−11) (tungsten carbide structure)", "family": "metal films on conducting carbides and nitrides", "design": {"metal": "Pd(001)", "substrate": "MoC(10-11)"}, "interface": "Pd(001) on MoC(10−11) (tungsten carbide structure)", "metal_structure": "fcc", "model": "A clean film on a clean face, at 0 K. It is strained to a common cell with at least six of its atoms to a layer, and never to a smaller one or a multiple of that, even where the two lattices match, so it usually meets the face at many different sites. The work of adhesion is the work to part them, or twice the metal's surface energy if that is less. The contact angle follows from it by the Young–Dupré equation.", "method": "r²SCAN+rVV10 with PAW at 450 eV, in the DFT code. The learned potential PET-MAD searched for the face's reconstruction and the film's placing, and DFT relaxed the lowest that it found, with the ceramic's lower half held and the film's outer layers rigid. There is no dipole correction. Each material's crystal and surface energy, and an insulator's band edges, were calculated once beforehand, and aren't among this design's timed runs.", "check_against_measurements": {"summary": "The work of adhesion was compared with published wetting, mostly read at second hand (Samsonov 1980, Xiao 1996, Nicholas 1998, Frage 2002, and others). Nearly all is of liquid drops, whose works were divided by 0.78, the median ratio of the liquids' measured tensions to the calculated surface energies. Only six pairs on these crystals were scored, too few for a verdict. Changes between Ag, Cu, Co and Ni on TiN were 0.89 J/m² off, against 1.68 for predicting none. The one change of substrate was 2.7 J/m² off, against a single doubtful angle for Co on ZrN, so the least change is supported only for a change of metal. On TiN and TiC, Ag, Cu, Co and Sn came out 0.5 to 1.2 J/m² too high. Pairs that reacted in the laboratory or were disputed were left out, though some are allowed here, such as Co on TiC. The angle was not scored, and the height is unchecked. Those six are all on the rock salt structure. Two that were found later, Cu on Mo₂C and Ag on Ti₂SnC, were missed by 0.1 and 0.2 J/m². The second was calculated to wet fully, so its value is just twice silver's surface energy. The other structures are unchecked, as are films of Sb, Bi and compounds.", "properties": {"work of adhesion": {"bar": "missed, with an error in a change of 1.30 J/m² where at most 0.45 was allowed, on 4 independent changes where 8 were needed", "least_change_taken_as_resolved": "1.5 J/m²"}}}, "work_of_adhesion_J_per_m2": 4.2, "work_to_part_J_per_m2": 4.5, "work_to_part_before_sides_relax_J_per_m2": 4.69, "work_to_part_by_PET_MAD_J_per_m2": 3.56, "given_back_as_sides_relax_J_per_m2": {"film": 0.11, "ceramic": 0.07}, "contact_angle_degrees": 0, "metal_surface_energy_J_per_m2": 2.1, "ceramic_surface_energy_mean_of_both_faces_J_per_m2": 3.87, "first_layer_above_highest_ceramic_atom_angstrom": 2.01, "first_layer_to_nearest_ceramic_atom": {"Pd–C": {"least_angstrom": 2.19, "mean_angstrom": 2.59, "film_atoms": 12, "film_atoms_near_the_least": 6, "near_means_within_angstrom": 0.35}, "Pd–Mo": {"least_angstrom": 2.51, "mean_angstrom": 2.58, "film_atoms": 12, "film_atoms_near_the_least": 12, "near_means_within_angstrom": 0.35}}, "in_the_top_angstrom_of_a_cell_of_the_bare_face": "1 Mo and 1 C", "area_angstrom2": 87.8, "film_principal_strains": [-0.0107, -0.0236], "angle_as_laid_between_film_shortest_in_plane_bond_and_face_shortest_repeat_degrees": 20.4, "k_mesh": [3, 3, 1], "crystals": ["MoC is indexed in P-6m2, with a = 2.906 Å, c = 2.815 Å, as DFT relaxed it. It started from the Materials Project's entry mp-2305, which PET-MAD relaxed first."], "structure_relaxed_by_PET_MAD": {"cell_angstrom": [[-6.004, -5.424, 0.0], [7.177, -8.136, 0.0], [0.0, 0.0, 26.785]], "elements": ["C", "C", "C", "C", "C", "C", "C", "C", "Mo", "Mo", "Mo", "Mo", "Mo", "Mo", "Mo", "Mo", "C", "C", "C", "C", "C", "C", "C", "C", "Mo", "Mo", "Mo", "Mo", "Mo", "Mo", "Mo", "Mo", "C", "C", "C", "C", "C", "C", "C", "C", "Mo", "Mo", "Mo", "Mo", "Mo", "Mo", "Mo", "Mo", "C", "C", "C", "C", "C", "C", "C", "C", "Mo", "Mo", "Mo", "Mo", "Mo", "Mo", "Mo", "Mo", "C", "C", "C", "C", "C", "C", "C", "C", "Mo", "Mo", "Mo", "Mo", "Mo", "Mo", "Mo", "Mo", "Pd", "Pd", "Pd", "Pd", "Pd", "Pd", "Pd", "Pd", "Pd", "Pd", "Pd", "Pd", "Pd", "Pd", "Pd", "Pd", "Pd", "Pd", "Pd", "Pd", "Pd", "Pd", "Pd", "Pd", "Pd", "Pd", "Pd", "Pd", "Pd", "Pd", "Pd", "Pd", "Pd", "Pd", "Pd", "Pd", "Pd", "Pd", "Pd", "Pd", "Pd", "Pd", "Pd", "Pd", "Pd", "Pd", "Pd", "Pd"], "positions_angstrom": [[3.091, -5.038, 5.5], [0.089, -7.75, 5.5], [2.048, -2.326, 5.5], [-0.954, -5.038, 5.5], [-5.0, -5.038, 5.5], [-1.998, -2.326, 5.5], [1.133, -10.462, 5.5], [4.135, -7.75, 5.5], [-0.745, -9.628, 5.746], [2.257, -6.916, 5.746], [-1.789, -6.916, 5.746], [1.213, -4.204, 5.746], [-2.832, -4.204, 5.746], [0.17, -1.492, 5.746], [3.301, -9.628, 5.746], [0.298, -12.34, 5.746], [-1.738, -8.454, 7.317], [1.264, -5.742, 7.317], [-2.782, -5.742, 7.317], [0.22, -3.03, 7.317], [3.351, -11.166, 7.317], [6.353, -8.454, 7.317], [2.307, -8.454, 7.317], [-0.695, -11.166, 7.317], [3.265, -4.971, 7.6], [0.263, -7.683, 7.6], [-3.783, -7.683, 7.6], [-0.781, -4.971, 7.6], [-4.826, -4.971, 7.6], [-1.824, -2.259, 7.6], [1.307, -10.396, 7.6], [4.309, -7.683, 7.6], [2.28, -3.793, 9.179], [-0.722, -6.505, 9.179], [-4.767, -6.505, 9.179], [-1.765, -3.793, 9.179], [1.366, -11.929, 9.179], [4.368, -9.217, 9.179], [0.322, -9.217, 9.179], [3.324, -6.505, 9.179], [-1.685, -8.43, 9.493], [1.317, -5.721, 9.493], [-2.727, -5.72, 9.492], [0.274, -3.009, 9.493], [3.407, -11.144, 9.492], [6.406, -8.433, 9.486], [2.359, -8.431, 9.488], [-0.64, -11.144, 9.491], [-1.608, -9.961, 11.086], [1.386, -7.246, 11.054], [-2.656, -7.24, 11.063], [0.353, -4.543, 11.088], [-3.693, -4.542, 11.076], [-0.699, -1.817, 11.064], [2.434, -9.954, 11.076], [5.437, -7.252, 11.056], [2.373, -3.755, 11.38], [-0.645, -6.469, 11.399], [-4.693, -6.464, 11.378], [-1.671, -3.76, 11.386], [1.458, -11.9, 11.376], [4.445, -9.172, 11.371], [0.404, -9.173, 11.375], [3.411, -6.475, 11.385], [2.44, -5.279, 12.938], [-0.589, -8.003, 12.934], [1.358, -2.568, 12.935], [-1.608, -5.274, 12.941], [-5.646, -5.289, 12.873], [-2.678, -2.564, 12.928], [0.472, -10.703, 12.927], [3.481, -8.008, 12.889], [-1.516, -9.958, 13.223], [1.468, -7.245, 13.207], [-2.61, -7.245, 13.213], [0.464, -4.524, 13.228], [-3.603, -4.52, 13.233], [-0.649, -1.804, 13.208], [2.502, -9.951, 13.21], [5.533, -7.236, 13.217], [3.838, -18.082, 15.125], [2.088, -16.079, 15.17], [0.241, -13.971, 15.396], [5.626, -20.03, 15.376], [5.952, -16.246, 15.227], [3.975, -14.222, 15.407], [2.202, -12.188, 15.329], [7.705, -18.306, 15.106], [1.841, -19.827, 15.393], [-0.043, -17.933, 15.17], [-1.669, -15.858, 15.112], [3.729, -21.881, 15.322], [3.749, -19.956, 17.357], [1.935, -17.932, 17.302], [0.149, -15.972, 17.265], [-1.632, -13.912, 17.346], [5.759, -18.142, 17.288], [3.953, -16.193, 17.282], [2.132, -14.146, 17.36], [0.355, -12.04, 17.359], [7.776, -16.4, 17.306], [5.942, -14.354, 17.345], [4.146, -12.293, 17.331], [2.383, -10.275, 17.276], [3.844, -18.071, 19.34], [2.05, -16.037, 19.34], [0.256, -14.003, 19.34], [5.638, -20.105, 19.34], [5.846, -16.263, 19.34], [4.052, -14.229, 19.34], [2.257, -12.195, 19.34], [7.64, -18.297, 19.34], [1.843, -19.879, 19.34], [0.049, -17.845, 19.34], [-1.746, -15.811, 19.34], [3.637, -21.913, 19.34], [3.741, -19.992, 21.285], [1.946, -17.958, 21.285], [0.152, -15.924, 21.285], [-1.642, -13.89, 21.285], [5.742, -18.184, 21.285], [3.948, -16.15, 21.285], [2.154, -14.116, 21.285], [0.36, -12.082, 21.285], [7.744, -16.376, 21.285], [5.949, -14.342, 21.285], [4.155, -12.308, 21.285], [2.361, -10.274, 21.285]]}, "structure_relaxed_by_DFT": {"cell_angstrom": [[-6.004, -5.424, 0.0], [7.177, -8.136, 0.0], [0.0, 0.0, 26.785]], "elements": ["C", "C", "C", "C", "C", "C", "C", "C", "Mo", "Mo", "Mo", "Mo", "Mo", "Mo", "Mo", "Mo", "C", "C", "C", "C", "C", "C", "C", "C", "Mo", "Mo", "Mo", "Mo", "Mo", "Mo", "Mo", "Mo", "C", "C", "C", "C", "C", "C", "C", "C", "Mo", "Mo", "Mo", "Mo", "Mo", "Mo", "Mo", "Mo", "C", "C", "C", "C", "C", "C", "C", "C", "Mo", "Mo", "Mo", "Mo", "Mo", "Mo", "Mo", "Mo", "C", "C", "C", "C", "C", "C", "C", "C", "Mo", "Mo", "Mo", "Mo", "Mo", "Mo", "Mo", "Mo", "Pd", "Pd", "Pd", "Pd", "Pd", "Pd", "Pd", "Pd", "Pd", "Pd", "Pd", "Pd", "Pd", "Pd", "Pd", "Pd", "Pd", "Pd", "Pd", "Pd", "Pd", "Pd", "Pd", "Pd", "Pd", "Pd", "Pd", "Pd", "Pd", "Pd", "Pd", "Pd", "Pd", "Pd", "Pd", "Pd", "Pd", "Pd", "Pd", "Pd", "Pd", "Pd", "Pd", "Pd", "Pd", "Pd", "Pd", "Pd"], "positions_angstrom": [[3.091, -5.038, 5.5], [0.089, -7.75, 5.5], [2.048, -2.326, 5.5], [-0.954, -5.038, 5.5], [-5.0, -5.038, 5.5], [-1.998, -2.326, 5.5], [1.133, -10.462, 5.5], [4.135, -7.75, 5.5], [-0.745, -9.628, 5.746], [2.257, -6.916, 5.746], [-1.789, -6.916, 5.746], [1.213, -4.204, 5.746], [-2.832, -4.204, 5.746], [0.17, -1.492, 5.746], [3.301, -9.628, 5.746], [0.298, -12.34, 5.746], [-1.738, -8.454, 7.317], [1.264, -5.742, 7.317], [-2.782, -5.742, 7.317], [0.22, -3.03, 7.317], [3.351, -11.166, 7.317], [6.353, -8.454, 7.317], [2.307, -8.454, 7.317], [-0.695, -11.166, 7.317], [3.265, -4.971, 7.6], [0.263, -7.683, 7.6], [-3.783, -7.683, 7.6], [-0.781, -4.971, 7.6], [-4.826, -4.971, 7.6], [-1.824, -2.259, 7.6], [1.307, -10.396, 7.6], [4.309, -7.683, 7.6], [2.28, -3.793, 9.179], [-0.722, -6.505, 9.179], [-4.767, -6.505, 9.179], [-1.765, -3.793, 9.179], [1.366, -11.929, 9.179], [4.368, -9.217, 9.179], [0.322, -9.217, 9.179], [3.324, -6.505, 9.179], [-1.687, -8.432, 9.492], [1.311, -5.724, 9.493], [-2.734, -5.723, 9.49], [0.272, -3.01, 9.492], [3.401, -11.147, 9.492], [6.398, -8.434, 9.486], [2.353, -8.432, 9.488], [-0.646, -11.147, 9.492], [-1.635, -9.97, 11.07], [1.356, -7.254, 11.069], [-2.686, -7.251, 11.068], [0.326, -4.548, 11.071], [-3.721, -4.546, 11.065], [-0.732, -1.83, 11.062], [2.402, -9.965, 11.066], [5.408, -7.258, 11.06], [2.341, -3.771, 11.358], [-0.676, -6.478, 11.382], [-4.724, -6.475, 11.361], [-1.706, -3.775, 11.361], [1.421, -11.914, 11.36], [4.414, -9.186, 11.355], [0.375, -9.189, 11.363], [3.373, -6.488, 11.369], [2.396, -5.295, 12.926], [-0.649, -8.025, 12.95], [1.312, -2.588, 12.923], [-1.655, -5.286, 12.924], [-5.706, -5.307, 12.857], [-2.72, -2.588, 12.913], [0.43, -10.732, 12.916], [3.416, -8.027, 12.885], [-1.553, -9.981, 13.198], [1.418, -7.248, 13.208], [-2.66, -7.248, 13.198], [0.424, -4.529, 13.206], [-3.643, -4.53, 13.216], [-0.696, -1.82, 13.19], [2.464, -9.97, 13.194], [5.482, -7.248, 13.21], [3.82, -18.084, 15.085], [2.074, -16.057, 15.117], [0.239, -13.961, 15.358], [5.602, -20.06, 15.363], [5.98, -16.232, 15.133], [3.99, -14.233, 15.394], [2.219, -12.205, 15.317], [7.672, -18.359, 15.062], [1.841, -19.803, 15.392], [-0.075, -17.927, 15.132], [-1.693, -15.828, 15.072], [3.672, -21.88, 15.276], [3.738, -19.948, 17.322], [1.931, -17.902, 17.267], [0.139, -15.964, 17.22], [-1.651, -13.918, 17.295], [5.754, -18.131, 17.233], [3.96, -16.199, 17.235], [2.126, -14.149, 17.316], [0.347, -12.034, 17.321], [7.758, -16.403, 17.263], [5.937, -14.346, 17.302], [4.146, -12.271, 17.297], [2.362, -10.266, 17.238], [3.839, -18.065, 19.284], [2.045, -16.031, 19.284], [0.251, -13.997, 19.284], [5.633, -20.099, 19.284], [5.84, -16.257, 19.284], [4.046, -14.223, 19.284], [2.252, -12.189, 19.284], [7.635, -18.291, 19.284], [1.838, -19.873, 19.284], [0.043, -17.839, 19.284], [-1.751, -15.805, 19.284], [3.632, -21.907, 19.284], [3.735, -19.986, 21.23], [1.941, -17.952, 21.23], [0.147, -15.918, 21.23], [-1.647, -13.884, 21.23], [5.737, -18.178, 21.23], [3.943, -16.144, 21.23], [2.148, -14.11, 21.23], [0.354, -12.076, 21.23], [7.738, -16.37, 21.23], [5.944, -14.336, 21.23], [4.15, -12.302, 21.23], [2.356, -10.268, 21.23]]}, "work_of_adhesion_is_capped": "The calculated work to part is larger than the metal's own work of cohesion, so the work of adhesion is the latter. The work to part is the interface's, and a margin of under about 0.1 J/m² doesn't settle which would break first.", "run_times": ["search of a film's placings with PET-MAD (128 atoms): 75 s on 16 vCPUs (AMD EPYC).", "r²SCAN+rVV10 relaxation of a slab, 5 runs (48 to 128 atoms): 49 to 452 s each on 16 vCPUs (AMD EPYC, Intel Xeon)."]}